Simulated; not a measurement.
{"formula": "Ca2ZrPd9", "space_group": "P4/mmm", "property": "optical response and colour of a metal", "method": {"name": "r²SCAN", "program": "dft", "known_error": "In our tests on 21 metals, its reflectance near 633 nm missed the measured one by 4 percentage points in the median, but by 19 to 28 in copper, TiN and AuAl₂, and in an earlier test by 38 in VN."}, "notes": ["The spectrum is that of independent particles, without local fields or spin–orbit coupling. The free electrons' damping isn't calculated, but taken as 0.1 eV. The transitions between bands are smeared by 0.1 eV, and their lifetimes, which would smooth peaks and dips, are left out.", "A reflectance is a flat surface's at normal incidence, and the colour is that of its mirror reflection in daylight. They and ε are means over polarisations. The film is free-standing and has that mean ε, and the sunlight is AM1.5G. The sphere is far smaller than the wavelength, and a value for a range is a mean over photon energy.", "The lowest plasmon is taken as the first energy at which ε₁ rises through zero with an ε₂ under 2, or under 5 if that zero is sharp. The strongest peak of energy loss can lie far higher. Over 8 eV ε₁ often grazes zero, so the plasmon can be many eV wide, and another zero could have counted. Its energy hasn't been tested against measurement."], "values": {"unscreened_plasma_energy_of_free_electrons_eV": 3.63, "polarisation_of_plasmon_and_onset": "none, as they are those of the mean ε", "lowest_plasmon_eV": 9.1, "interband_onset_eV": null, "reflectance_percent": {"450 nm": 54, "550 nm": 56, "633 nm": 53, "650 nm": 52}, "permittivity_at_633_nm": {"ε1": 11, "ε2": 25}, "interband_ε2": {"0.5 eV": 52, "0.75 eV": 22, "1 eV": 14, "1.25 eV": 17, "1.5 eV": 16, "2 eV": 26, "3 eV": 13, "5 eV": 7.1}, "colour_CIELAB": {"L*": 79, "a*": -2, "b*": 2, "C*": 3}, "sunlight_absorbed_by_an_opaque_piece_percent": 47, "daylight_through_a_10_nm_film_percent": 17, "width_of_hyperbolic_range_eV": 0.0, "absorption_of_a_small_sphere_in_water_um2_per_um3": {"400 to 700 nm": 13, "700 to 1350 nm": 5.3}, "mean_interband_ε2_from_800_to_2500_nm": 21}, "structure": {"cell": {"a": 4.053, "c": 12.222}, "sites": [["Ca", "2g", 0, 0, 0.3314], ["Zr", "1a", 0, 0, 0], ["Pd", "1c", 0.5, 0.5, 0], ["Pd", "2e", 0, 0.5, 0.5], ["Pd", "2h", 0.5, 0.5, 0.3287], ["Pd", "4i", 0, 0.5, 0.1564]], "relaxed_in": "r²SCAN", "starting_structure": "a calculated one from the Alexandria database"}, "ground_state": {"method": "r²SCAN", "program": "dft", "energy_above_hull_meV_per_atom": 22, "magnetic_order": "none"}, "notes_on_the_results": {"notes": ["The free electrons' plasma energy is 3.63 eV (3.6 across c and 3.7 along c). The mean ε₁ first rises through zero at 0.95 eV, but with an ε₂ of 15 that is too damped to count as a plasmon. The lowest zero that is sharp, or has little loss, is the plasmon at 9.10 eV.", "Up to 8 eV, the mean ε₂ of the transitions between bands has a local peak of 26 at 2.1 eV. It is already over 1 at 0.3 eV, the lowest energy that is looked at, so no onset is given. A clear window, in which it stays under 1 just above the plasmon, is looked for only where the plasmon lies under 5 eV.", "Between 0.5 and 5 eV, a small sphere of it in water absorbs with its most prominent peak at 0.94 eV, where its cross-section for each volume is 6.6 μm² per μm³ and ε is −1.4 + 14i for the polarisation that absorbs most. By 5 eV that cross-section has risen further, to 74. The sphere's plasmon needs ε₁ near −3.5 and a small ε₂.", "From 2.75 eV to 3.20 eV, ε₁ is negative for one polarisation and positive for another, and that is the widest of several such stretches. But to count as hyperbolic it has to be larger in size than ε₂ in both, and no such range is 0.05 eV wide. Within that stretch it comes nearest at 3.00 eV, where ε is −2.1 + 13i across c and 1.9 + 14i along c."]}, "run_times": {"this_property": ["r²SCAN single point with independent-particle optics (12 atoms, 288 k-points, 219 bands, k·p interpolation between the k-points): 3.8 min on 4 vCPUs (Intel Xeon)."]}}